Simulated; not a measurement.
{"formula": "EuYbPd2Pb4", "space_group": "Amm2", "property": "Bader charges", "method": {"name": "r²SCAN, with Bader's analysis of the density", "program": "our DFT code", "known_error": "In our tests on over 100 crystals, our DFT code's and VASP's mean charges of an element differed by 0.01 e in the median, and by about 0.3 e at most, in perchlorates, where our DFT code's match a calculation with all the electrons."}, "notes": ["Sites are numbered by element in the order of the structure's list, and are given only where an element's atoms differ by 0.05 e or more.", "A Bader charge is not an oxidation state: in a salt it's usually smaller, and in an alloy it also counts how the atoms share the space.", "Our own script averages the atoms' charges, and gives any maximum of the density on a bond between two like atoms of a non-metal or metalloid to those atoms.", "Electrons between the atoms, as in an electride, count as an atom's unless the density has a maximum there.", "The values leave out spin–orbit coupling.", "The remaining notes are on the crystal's structure and ground state.", "r²SCAN puts Eu's filled 4f levels too high, which narrows the gap of a compound of divalent Eu or closes it, and its volume can be 5% too small. r²SCAN binds trivalent Yb too weakly, by about 0.6 eV for each Yb atom beyond its usual error, and divalent YbCl₂ by 0.4, in our tests against measurement. It also puts Yb's filled 4f levels too high, which narrows the gap of a compound of divalent Yb or closes it.", "r²SCAN can choose the wrong magnetic order in a metal."], "caution": "The crystal's structure or ground state is in some doubt; see the notes after the results.", "values": {"mean_charges_e": {"Eu": 1.28, "Yb": 1.36, "Pd": -0.78, "Pb": -0.27}, "charges_of_unlike_sites_e": {"Pd1": -0.75, "Pd2": -0.81, "Pb1": -0.31, "Pb2": -0.23}, "mean_basin_volumes_Å3": {"Eu": 21.6, "Yb": 19.2, "Pd": 22.8, "Pb": 29.0}}, "structure": {"cell": {"a": 7.663, "b": 4.577, "c": 11.553}, "sites": [["Eu", "2a", 0, 0, 0], ["Yb", "2b", 0.5, 0, 0.1471], ["Pd", "2a", 0, 0, 0.2701], ["Pd", "2b", 0.5, 0, 0.8797], ["Pb", "4c", 0.2108, 0, 0.7135], ["Pb", "4c", 0.2936, 0, 0.4319]], "relaxed_in": "r²SCAN", "starting_structure": "a calculated one from the Open Quantum Materials Database"}, "ground_state": {"method": "r²SCAN", "program": "our DFT code", "energy_above_hull_meV_per_atom": 20, "magnetic_order": "antiferromagnetic", "kind_of_order_is_decided_in_this_method": false}, "notes_on_the_results": {"notes": ["The remaining notes are on the crystal's structure and ground state.", "The magnetic order is undecided, since the lowest states are too close to rank with confidence.", "Spin–orbit coupling takes the ground state's density of states at the Fermi level from 0.53 to 0.85 per eV per atom. So large a change may come from a sharp peak, and is then unreliable."]}, "run_times": {"this_property": ["Our DFT code, r²SCAN single point with Bader charges (16 atoms, 288 k-points, spin-polarised): 7.5 min on 16 vCPUs (Intel Xeon)."]}}